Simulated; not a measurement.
{"formula": "Ba3SrIr2O9", "space_group": "P-3m1", "property": "magnetic ordering temperature, exchange couplings and magnons", "method": {"name": "r²SCAN linear response, with a classical Monte Carlo", "program": "The DFT code and UppASD 6.0.2"}, "notes": ["These values belong to the calculated collinear order, which may well not be the real one, and another order would have others.", "The spins are turned slightly, with all the electrons free to relax, and the energy is mapped on E = −Σ J e·e over pairs of unit vectors, so a positive J favours parallel spins.", "The model leaves out anisotropy, which can hold a collinear order against a small gain.", "The Curie–Weiss temperature is much rougher than an ordering temperature, and can have the wrong sign where couplings compete.", "A coupling's neighbours are the number of such pairs that an atom of its first site has, on average.", "An element's sites are numbered as they come in the structure.", "The values leave out spin–orbit coupling.", "The remaining notes are on the crystal's structure and ground state.", "Without a U, r²SCAN can turn an insulating oxide or halide with moments into a metal.", "The magnetic orders were compared without spin–orbit coupling, which is strong on Ir, and can change which is lowest.", "r²SCAN can give a metal moments that are too large, or that the real one lacks, and can choose the wrong order."], "caution": "Some of these results are doubtful; see the notes after them.", "structure": {"cell": {"a": 5.889, "c": 7.355}, "sites": [["Ba", "1a", 0, 0, 0], ["Ba", "2d", "1/3", "2/3", 0.3233], ["Sr", "1b", 0, 0, 0.5], ["Ir", "2d", "1/3", "2/3", 0.8472], ["O", "3e", 0.5, 0, 0], ["O", "6i", 0.1813, 0.8187, 0.6962]], "relaxed_in": "r²SCAN", "starting_structure": "a calculated one from the Alexandria database"}, "values": {"curie_temperature_K": null, "mean_field_temperature_K": null, "curie_weiss_temperature_K": 550, "model_keeps_the_order": false, "magnon_bandwidth_meV": null, "mean_spins_with_what_they_induce_μB": {"Ir": 2.0}, "chief_couplings": [{"pair": "Ir–Ir", "distance_Å": 4.08, "neighbours": 3, "J_meV": 52.4}, {"pair": "Ir–Ir", "distance_Å": 5.89, "neighbours": 6, "J_meV": -0.8}, {"pair": "Ir–Ir", "distance_Å": 7.16, "neighbours": 3, "J_meV": -1.8}, {"pair": "Ir–Ir", "distance_Å": 9.42, "neighbours": 12, "J_meV": -0.3}]}, "ground_state": {"method": "r²SCAN", "program": "dft", "energy_above_hull_meV_per_atom": 9, "magnetic_order": "ferromagnetic", "kind_of_order_is_decided_in_this_method": false}, "notes_on_the_results": {"notes": ["An oxide or a halide without a gap is often a false metal, whose couplings can be far from the real crystal's.", "In this calculation it is a metal. The moments on O1 (0.25 μB) and O2 (0.14 μB) count as induced, and not as spins. Induced moments are by Hirshfeld's partitioning.", "All of one atom's couplings add up to: Ir +142 meV. The model fades them out between 12 and 24 Å, and each sum is of the faded ones, though the chief couplings are given whole.", "Cooled in UppASD, the model ends in another collinear order, 1.5 meV per spin below this order. That gain is 2.1% of the cooled state's energy. In that state the Ir–Ir pairs at 6.14 Å that are parallel in this order have a mean cosine of −1.00, and the Ir–Ir pairs at 9.42 Å that are parallel in this order have a mean cosine of −1.00.", "In a classical Monte Carlo (UppASD) the cooled state orders at 221 K, against 561 K in mean field. Since that state isn't the collinear order that was calculated, neither of its temperatures is given as a value.", "The response is on a k-mesh of 525 points, with a smearing of 0.1 eV.", "A metal's distant couplings converge slowly. In our test on 142 metals of up to 16 atoms, by the force theorem, a k-mesh 1.5 times as fine, with the couplings faded out by 36 Å, changed the mean-field temperature by a median 1%. It changed those stiffnesses and magnon speeds that we would give as values by a median 3%, and one in ten by over 14%, and it reversed the order's stability against small turns in 9 of the metals.", "The remaining notes are on the crystal's structure and ground state.", "The magnetic order is undecided, since the lowest states are too close to rank with confidence.", "The Ir ions lie on a symmetry axis and, by a rough count from the net moment, may have their d level partly filled, and no run started from a Jahn–Teller distortion that alternates from ion to ion. So r²SCAN could have missed a gap that needs such a distortion, or an order of the orbitals or charges.", "Spin–orbit coupling takes the ground state's density of states at the Fermi level from 0.16 to 0.20 per eV per atom.", "By the formula's charges, its Ir has four 5d electrons, and in an octahedron spin–orbit coupling usually leaves such an ion with no moment (J = 0). So the real crystal may well have no moments on Ir, and no order of them. In our tests K₂OsBr₆ and Ba₂YIrO₆ kept their moments even with the coupling, though both are really non-magnetic (Warzanowski et al., doi:10.1103/PhysRevB.108.125120, 2023; and Hammerath et al., arXiv:1707.06027, 2017)."]}, "run_times": {"this_property": ["r²SCAN single point with exchange couplings (15 atoms, 525 k-points, spin-polarised): 9.3 min on 8 vCPUs (Intel Xeon).", "UppASD, classical Heisenberg Monte Carlo temperature scan with the model's ground state (2 spins and 510 couplings per cell, supercells of some thousands of spins): 3.7 min on 2 vCPUs (Intel Xeon).", "Together these used 82 vCPU-minutes."]}}